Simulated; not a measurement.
{"formula": "Cs2Au2Hg", "space_group": "C2/c", "property": "relaxed structure and formation energy", "method": {"name": "r²SCAN", "program": "our DFT code", "known_error": "On alloys and other crystals with few anions or none in our tests, it missed measured formation enthalpies by 0.05 eV per atom and volumes by 1.5% on average. Its competing phases and elements may have used any of our builds. Put on one zero, their energies agreed within 0.13 meV per atom in nine of ten, but about one magnetic run in fifty ended in another state."}, "notes": ["The values with spin–orbit coupling rest on a further run, with no atom moved. All the others leave it out. In our tests on six compounds, our DFT code and VASP differed by 0.01 eV per atom on average in the coupling's effect on the formation energy.", "The hull is built from a list of measured and predicted phases of these elements, in the same method. Most of those were relaxed by a learned potential and then loosely by DFT, which in a few left the potential's cell as it was.", "In our tests the cohesive energies of 22 transition metals missed by 0.4 eV per atom on average, and a compound carries its elements' errors in proportion.", "The formation energy is relative to bcc Cs, fcc Au and solid Hg.", "Our list of phases has no other structure of this formula, so none was compared.", "In an intermetallic compound, boride, carbide or silicide of a transition metal, the gap in r²SCAN can be too wide as well as too narrow."], "caution": "Some of these results are doubtful; see the notes after them.", "values": {"formation_energy_eV_per_atom": -0.319, "energy_above_hull_meV_per_atom": 23, "cohesive_energy_eV_per_atom": 2.05, "band_gap_eV": 0.22, "gap_is_direct": false, "least_direct_gap_eV": 0.4, "density_g_per_cm3": 7.83, "volume_Å3_per_atom": 36.48, "magnetic_order": "none", "formation_energy_with_spin_orbit_eV_per_atom": -0.285, "band_gap_with_spin_orbit_eV": 0.2, "least_direct_gap_with_spin_orbit_eV": 0.36, "dimensions_of_bonding": 3, "is_polar": false, "nearest_neighbours_Å": {"Au–Au": 2.87, "Au–Hg": 2.97, "Cs–Au": 3.53}, "neighbours": {"Cs": "6 Au at 3.53 to 3.71 Å, 4 Hg (1 at 3.85, 1 at 4.04 and 2 at 4.09 Å) and 4 Cs (1 at 4.18, 2 at 4.29 and 1 at 4.43 Å)", "Au": "1 Au at 2.87 Å, 2 Hg at 2.97 and 3.56 Å and 6 Cs at 3.53 to 3.71 Å", "Hg": "4 Au (2 at 2.97 and 2 at 3.56 Å, the nearest two 103° apart) and 8 Cs (2 at 3.85, 2 at 4.04 and 4 at 4.09 Å)"}, "lowest_mixture_of_other_formulas": [{"formula": "CsAuHg", "space_group": "C2/m", "share_of_atoms": 0.6, "formation_energy_eV_per_atom": -0.325, "structure_is_by_analogy": true}, {"formula": "CsAu", "space_group": "Cmcm", "share_of_atoms": 0.4, "formation_energy_eV_per_atom": -0.366, "structure_is_from": "Alexandria"}], "energy_above_that_mixture_meV_per_atom": 23}, "structure": {"cell": {"a": 12.162, "b": 6.654, "c": 9.507, "beta": 108.49}, "sites": [["Cs", "8f", 0.1467, 0.1443, 0.14], ["Au", "8f", 0.1447, 0.3613, 0.478], ["Hg", "4e", 0, 0.6396, 0.25]], "relaxed_in": "r²SCAN", "before_relaxation": {"source": "a calculated one from the Alexandria database", "space_group": "C2/c", "cell": {"a": 12.512, "b": 6.698, "c": 9.692, "beta": 108.59}, "sites": [["Cs", "8f", 0.1456, 0.1472, 0.1399], ["Au", "8f", 0.1457, 0.3601, 0.4773], ["Hg", "4e", 0, 0.6425, 0.25]]}}, "notes_on_the_results": {"notes": ["DFT reaches this structure both by itself and after a learned potential has taken the relaxation's first steps. No distortion of lower symmetry was looked for, except any that an order of spins or orbitals brings, so the crystal may be unstable against one.", "With a gap as narrow as this crystal's, r²SCAN can put the wrong valley lowest, as it does in Ge.", "The CsAu in the mixture lies 6 meV per atom below a measured form, which is in space group Pm-3m (COD 1517937).", "No moments survive from a start with parallel spins.", "The band gap is indirect, from the zone-boundary point k = (1, 0, 0) to a point near k = (0.91, 0.27, 0.2). At their nearest, the two edges' k-points lie 0.29 Å⁻¹ apart. The least direct gap lies at the zone-boundary point k = (1, 0, 0). Here k is in the reciprocal axes of the conventional cell.", "Spin–orbit coupling changes the gap by at most a third, and on average narrows the direct gaps by under a third of the least one, so the bands are taken not to be inverted by it."]}, "run_times": {"relaxation_and_ground_state": ["The learned potential PET-MAD, first guess at the structure, which DFT may not use (10 atoms): 15 s on 4 vCPUs (AMD EPYC).", "Our DFT code, r²SCAN single point, 7 runs (10 atoms): from 15 s (30 k-points, light settings) to 45 s (128 k-points) on 4 vCPUs (Intel Xeon), summing to 3.3 min.", "Our DFT code, r²SCAN relaxation, 3 runs (10 atoms): from 10 s (108 k-points, 2 steps) to 29 s (72 k-points, 5 steps) on 16 vCPUs (Intel Xeon), summing to 68 s.", "Our DFT code, r²SCAN relaxation (10 atoms, 30 k-points, 3 steps): 24 s on 4 vCPUs (Intel Xeon).", "Our DFT code, r²SCAN single point with band energies, 2 runs (10 atoms, 72 k-points): 15 s (bands at 115 k-points) and 16 s (bands at 36 k-points) on 16 vCPUs (Intel Xeon).", "Our DFT code, r²SCAN single point with band energies (10 atoms, 72 k-points, bands at 15 k-points): 32 s on 4 vCPUs (Intel Xeon).", "Our DFT code, r²SCAN+SOC single point with band energies, 2 runs (10 atoms, 30 k-points): 26 s (with a search for the band edges over many further k-points) and 31 s (bands at 13 k-points) on 16 vCPUs (Intel Xeon).", "Together these used 60 vCPU-minutes."]}}